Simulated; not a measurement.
{"formula": "Ir2S3", "space_group": "Pbcn", "property": "Seebeck coefficient against doping and temperature", "of": {"carriers": "electrons"}, "method": {"name": "Boltzmann equation at a constant relaxation time, on r²SCAN's bands with spin–orbit coupling", "program": "The DFT code and BoltzTraP2 26.3.1", "known_error": "In our only tests with gaps over 1 eV in r²SCAN, on three oxides and TiCoSb, whose gaps reach 2.2 eV, it fell short of all 14 measured coefficients, typically by a third. Our checks add no k-points between the lines that a note describes, so a value can occasionally be off by several times what they show, above all where many bands cross near an edge, as in a supercell."}, "notes": ["Each mass is that of one parabolic band with as many electrons and the same conductivity or Seebeck coefficient. Those are of the electrons alone, and count the undoped crystal's own among them.", "The values without an axis are for grains of all orientations side by side.", "While one sign of carrier conducts, the coefficient depends on how the relaxation time changes with energy, and not on its length. The second set of values has scattering in proportion to the density of states, which in doped crystals missed measurements by more, nearly always falling short, and sometimes had the wrong sign.", "Doping only moves the Fermi level in the static crystal's bands, which is crude at 10²¹ per cm³. Phonon drag and polarons are left out, and whether the crystal can be so doped or so heated isn't calculated."], "caution": "Some of these results are doubtful; see the notes after them.", "structure": {"cell": {"a": 8.502, "b": 6.027, "c": 6.167}, "sites": [["Ir", "8d", 0.1078, 0.2493, 0.0297], ["S", "4c", 0, 0.5452, 0.25], ["S", "8d", 0.1502, 0.1093, 0.391]], "relaxed_in": "r²SCAN", "starting_structure": "a calculated one from the Materials Project"}, "values": {"net_doping_per_cm3": [1e+18, 1e+19, 1e+20, 1e+21], "seebeck_coefficient_microvolt_per_K": {"300 K": [-671, -473, -282, -115], "600 K": [-763, -565, -368, -178], "900 K": [-349, -596, -409, -214]}, "seebeck_coefficient_with_scattering_by_density_of_states_microvolt_per_K": {"300 K": [-578, -381, -195, -60], "600 K": [-692, -496, -301, -126], "900 K": [262, -503, -362, -177]}, "seebeck_coefficient_by_axis_microvolt_per_K": {"a": {"300 K": [-688, -490, -292, -105], "600 K": [-751, -553, -355, -159], "900 K": [-350, -580, -392, -195]}, "b": {"300 K": [-674, -477, -287, -130], "600 K": [-778, -580, -383, -194], "900 K": [-423, -612, -422, -226]}, "c": {"300 K": [-662, -465, -275, -112], "600 K": [-759, -561, -364, -176], "900 K": [-308, -594, -408, -214]}}, "conductivity_over_relaxation_time_1e18_per_ohm_m_s": {"300 K": [0.023, 0.23, 2.2, 19], "600 K": [0.017, 0.17, 1.7, 15], "900 K": [0.025, 0.14, 1.3, 12]}, "conductivity_over_relaxation_time_by_axis_1e18_per_ohm_m_s": {"a": {"300 K": [0.015, 0.15, 1.5, 14], "600 K": [0.011, 0.11, 1.1, 9.6], "900 K": [0.015, 0.083, 0.81, 7.3]}, "b": {"300 K": [0.017, 0.17, 1.7, 15], "600 K": [0.014, 0.14, 1.4, 13], "900 K": [0.021, 0.12, 1.2, 11]}, "c": {"300 K": [0.036, 0.36, 3.5, 29], "600 K": [0.026, 0.26, 2.5, 23], "900 K": [0.039, 0.21, 2.0, 19]}}, "undoped_seebeck_coefficient_microvolt_per_K": {"600 K": 139, "900 K": 110}, "undoped_seebeck_coefficient_with_scattering_by_density_of_states_microvolt_per_K": {"600 K": 755, "900 K": 489}, "undoped_seebeck_coefficient_by_axis_microvolt_per_K": {"a": {"600 K": 93, "900 K": 100}, "b": {"600 K": 53, "900 K": 21}, "c": {"600 K": 197, "900 K": 157}}, "undoped_conductivity_over_relaxation_time_1e18_per_ohm_m_s": {"600 K": 0.00043, "900 K": 0.023}, "undoped_conductivity_over_relaxation_time_by_axis_1e18_per_ohm_m_s": {"a": {"600 K": 0.00027, "900 K": 0.013}, "b": {"600 K": 0.00033, "900 K": 0.018}, "c": {"600 K": 0.0007, "900 K": 0.037}}, "undoped_carriers_of_each_sign_per_cm3": {"600 K": 1e+16, "900 K": 6.6e+17}, "fermi_level_above_the_conduction_band_bottom_eV": {"300 K": [-0.13, -0.07, -0.01, 0.08], "600 K": [-0.33, -0.21, -0.09, 0.04], "900 K": [-0.54, -0.38, -0.2, -0.01]}, "conductivity_mass_in_electron_masses": {"300 K": [1.2, 1.2, 1.3, 1.5], "600 K": [1.7, 1.7, 1.7, 1.9], "900 K": [2.1, 2.1, 2.1, 2.3]}, "seebeck_mass_in_electron_masses": {"300 K": [4.0, 4.0, 4.1, 4.3], "600 K": [4.0, 4.0, 4.0, 4.0], "900 K": [3.7, 3.7, 3.7, 3.6]}, "highest_power_factor_over_relaxation_time_1e10_W_per_m_K2_s": {"300 K": 27, "600 K": 48, "900 K": 57}, "doping_at_that_power_factor_per_cm3": {"300 K": 6e+20, "600 K": 1e+21, "900 K": 1e+21}, "seebeck_coefficient_at_that_power_factor_microvolt_per_K": {"300 K": -151, "600 K": -178, "900 K": -214}, "gap_of_these_bands_eV": 1.04}, "ground_state": {"method": "r²SCAN", "program": "dft", "energy_above_hull_meV_per_atom": 0, "magnetic_order": "none"}, "notes_on_the_results": {"notes": ["The undoped crystal's own electrons and holes change the coefficient by 10 μV/K or more up to 10¹⁹ per cm³ at 900 K, and the second set's often at heavier doping and lower temperature too. Those values hang on the gap, and on giving electrons and holes the same relaxation time. r²SCAN usually makes a gap too narrow.", "The bands have a gap of 1.04 eV, against a gap of 1.08 eV without spin–orbit coupling.", "Within 0.3 eV of their bottom, the conduction bands have minima at a point near k = (0.5, 0.5, 0.35) (2 valleys), at a point near k = (0, 0.27, 0) (2 valleys, 0.02 eV higher), at a point near k = (0.5, 0.5, 0.37) (2 valleys, 0.04 eV higher), at Γ (one valley, 0.07 eV higher) and further off at other points. Here k is in the reciprocal axes of the conventional cell. Valleys with a barrier of under 15 meV between them count as one. Where two bands cross, the interpolation can make the crossing look like a valley.", "The sums count the calculated bands' states within 1.2 eV of the band edges, with BoltzTraP2's limit on the Fermi function's argument (fd._FD_XMAX) set to 60. For the second set, our script finds the mean squared velocity at each energy in bins of 0.005 meV, on up to eight randomly shifted k-meshes.", "BoltzTraP2 interpolated the bands from 562 k-points that symmetry leaves distinct, and misses further points near the edges by about 1 meV. The crystal's lattice planes lie up to 8.5 Å apart, so each k-point near a band edge was put on a line of 12 across the zone, at right angles to those planes. As a check, the sums were repeated with lines of half as many, and with a Fourier series that is smoother from one line to the next, each time with other random shifts. That changes the given tables of Seebeck coefficients and conductivities by 3% or less, with a coefficient's size taken as at least 86 μV/K and at most 500.", "The undoped values hang on the gap, and the coefficient above all on the assumption that electrons and holes have the same relaxation time. At 600 K they hold only for a perfect crystal, since a real one's defects can outnumber so few carriers. At 300 K so few carriers cross the gap that they aren't given.", "The highest power factor is sought among the dopings of 10¹⁷ to 10²¹ per cm³ that give the coefficient the carriers' own sign, and leave the Fermi level within 0.5 eV of the gap. At 600 and 900 K it is still rising at one of those limits.", "The remaining notes are on the crystal's structure and ground state.", "At its size, the gap in r²SCAN is typically 20 to 40% too narrow, by our tests, and can be under half the real one."]}, "run_times": {"this_property": ["r²SCAN+SOC single point with band energies, 5 runs (20 atoms, 36 k-points): from 37 s (bands at 32 k-points) to 3.9 min (bands at 164 k-points) on 16 vCPUs, summing to 8.6 min.", "BoltzTraP2, band interpolation and Boltzmann transport, 3 runs (20 atoms, 16 bands): from 12 s (436 irreducible k-points) to 15 s (562 irreducible k-points) on 4 vCPUs (Intel Xeon), summing to 40 s.", "BoltzTraP2, band interpolation and search for valleys (20 atoms, 16 bands, 239 irreducible k-points): 2 s on 4 vCPUs (AMD EPYC).", "Together these used 2.3 vCPU-hours."]}}